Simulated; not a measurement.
{"material": "amorphous Ge₃₆Se₃₇Te₂₇", "family": "selector and phase-change alloys", "design": {"base": "Ge", "second": "Te", "second_percent": 27, "third": "Se", "third_percent": 37, "fourth": null, "fourth_percent": 0}, "nominal_atomic_percent": {"Ge": 36.0, "Se": 37.0, "Te": 27.0}, "method": "A learned potential (a NEP) cooled 6 melts of about 100 atoms (starting temperature 1200 K) at 0.7 K/ps, under 0.3 GPa, and another, PET-MAD, annealed them. r²SCAN+rVV10 then relaxed each glass's atoms and volume at 0 K. The melts were cooled under a load, which was chosen to bring six trial glasses near their measured densities. So fast a quench leaves more disorder than a real glass has, and the composition may really crystallise or unmix. VASP then calculated the cells in r²SCAN+rVV10 at one k-point, without spin. A cell counts as relaxed if no force is over 0.15 eV/Å. A learned potential proposes how the ions follow a strain or a field, and directions in which it slides are pinned. That can leave one cell's modulus a fifth too high. The moduli are Voigt's averages, an upper bound. Neighbours are counted within 0.4 Å of the sum of their covalent radii but not across four-membered rings, and their means are over the atoms. The mean bond length averages each kind of bond's median. The formation energy is from the elements' crystals and molecules, whose runs had their own cutoff and k-meshes, with no correction. The electrons' responses are plain r²SCAN's. The spectrum is of independent electrons on a finer mesh, with the empty bands raised by HSE06's shift. Tauc's line is fitted where α is 100,000 to 400,000 per cm. The index is at 1550 nm, from that spectrum alone. The index leaves out the defects' absorption, below the Tauc gap or under 0.25 eV in r²SCAN. A nearly gapless cell's index can be a fifth from the others'.", "check_against_measurements": {"summary": "Against measurements on chalcogenide films and glasses, this method's mean error, and its root-mean-square error in a change, were: density 3% low and 4% (32 cases, and 1 with no value); Young's modulus 14% low and 20% (32 cases); index 7% high and 11% (18 cases); dielectric constant κ 4% high and 24% (8 cases, and 2 with no value); Tauc gap 22% low and 29% (27 cases). Over amorphous materials of all sorts, they were 1% high and 2% for 50 bond lengths, and 1% high and 13% for 53 coordination numbers. Between like materials the Tauc gap did no better than predicting no change. There were too few cases to judge dielectric constant κ. No formation energy or thermal conductivity was compared.", "properties": {"density": {"bar": "met", "least_change_taken_as_resolved": "10%"}, "Young's modulus": {"bar": "missed, with an error in a change of 20%, against a bar of 13% and 44% for predicting no change", "least_change_taken_as_resolved": "22%"}, "refractive index": {"bar": "missed, with an error in a change of 11%, against a bar of 3.5% and 22% for predicting no change", "least_change_taken_as_resolved": "13%"}, "mean bond length": {"bar": "missed, with an error in a change of 2.7% among films, against a bar of 2% and 22% for predicting no change", "least_change_taken_as_resolved": "4%"}, "mean coordination number": {"bar": "missed, with an error in a change of 13% (15% among films), against a bar of 10% and 69% for predicting no change", "least_change_taken_as_resolved": "17%"}}, "failed": {"Tauc gap, between like materials": "an error in a change of 29%, against a bar of 9% and 24% for predicting no change"}}, "remarks": ["Tauc's line is fitted to the cells' mean r²SCAN spectrum of independent electrons, raised by that much, where α is 100,000 to 400,000 cm⁻¹."], "density_g_per_cm3": {"mean": 4.76, "standard_error": 0.022, "cells": 6}, "youngs_modulus_gpa": {"mean": 19.706, "standard_error": 0.58, "cells": 6}, "refractive_index": {"mean": 3.193, "standard_error": 0.083, "cells": 4}, "static_dielectric_constant": {"mean": 15.865, "standard_error": 2.103, "cells": 3}, "tauc_gap_ev": {"mean": 0.907, "standard_error": 0.081, "cells": 4}, "mean_coordination": {"mean": 2.743, "standard_error": 0.016, "cells": 6}, "mean_bond_length_angstrom": {"mean": 2.501, "standard_error": 0.005, "cells": 6}, "formation_energy_ev_per_atom": {"mean": -0.088, "standard_error": 0.003, "cells": 6}, "reuss_lower_bound_on_youngs_modulus_gpa": 17.522, "neighbours": {"Ge": {"Ge": {"number": 0.306, "median_distance_angstrom": 2.514}, "Se": {"number": 2.111, "median_distance_angstrom": 2.394}, "Te": {"number": 1.333, "median_distance_angstrom": 2.63}}, "Se": {"Ge": {"number": 2.054, "median_distance_angstrom": 2.394}, "Te": {"number": 0.05, "median_distance_angstrom": 2.611}}, "Te": {"Ge": {"number": 1.778, "median_distance_angstrom": 2.63}, "Se": {"number": 0.068, "median_distance_angstrom": 2.611}, "Te": {"number": 0.432, "median_distance_angstrom": 2.791}}}, "spectrum": {"note": "Near and below the gap it includes the defect states that so fast a quench leaves.", "photon_energy_ev": [0.4, 0.9, 1.4, 1.9, 2.4, 2.9, 3.4, 3.9], "epsilon_2": [0.0, 0.617, 2.238, 5.399, 7.29, 8.077, 8.444, 8.973]}, "notes_on_the_results": {"remarks": ["Cell 2 gave no response to a field. Its Born charges missed their sum rule by over 0.1 e an atom, as a stalled run's can, and it is left out.", "HSE06's highest filled and lowest empty levels at Γ, which may be a defect's, lie 1.33, 1.04, 0.80, 1.00 eV apart in the cells. It puts the six levels on each side of the gap 0.42 eV further apart, on average, than r²SCAN does.", "The cells' own indices are 3.003, 3.328, 3.335, 3.093, and those cells' mean density is 4.762 g/cm³."]}, "run_times": ["melt and quench on a learned NEP in LAMMPS, and an anneal on PET-MAD-S 1.6, 6 runs (100 atoms): 801 to 871 s each on 4 vCPUs (Intel Xeon).", "r²SCAN+rVV10 relaxation in VASP, 6 runs (100 atoms): 553 to 2,285 s each on 16 vCPUs (AMD EPYC).", "r²SCAN response to a field in VASP, 4 runs (100 atoms): 2,382 to 6,538 s each on 16 vCPUs (AMD EPYC).", "r²SCAN+rVV10 force constants in VASP, 3 runs (100 atoms): 502 to 999 s each on 16 vCPUs (AMD EPYC).", "r²SCAN+rVV10 elastic constants in VASP, 6 runs (100 atoms): 708 to 1,250 s each on 16 vCPUs (AMD EPYC, Intel Xeon).", "HSE06 levels in VASP, 4 runs (100 atoms): 197 to 278 s each on 16 vCPUs (AMD EPYC).", "r²SCAN optical spectrum in VASP, 4 runs (100 atoms): 682 to 723 s each on 16 vCPUs (AMD EPYC)."]}